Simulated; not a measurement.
{"material": "amorphous SiO₂/largely crystalline HfO₂ with an oxide layer of Ho", "family": "dipole layers between amorphous silica and largely crystalline hafnia", "design": {"dopant": "Ho", "codopant": null, "share": 50}, "added_cations_1e14_per_cm2": {"Ho": 7.26}, "method": "Learned potentials made this structure. NEP89 quenched the two films, and PET-MAD relaxed them, and then, with every mass set to 25 u, melted the middle of the stack at 5000 K, held it at 3200 K for 4.5 ps, cooled it to 1400 K in 9 ps and then to 100 K, and relaxed it. r²SCAN in our DFT code at 500 eV (PAW, Γ point, dipole correction) then relaxed it for up to 12 steps, towards 0.12 eV/Å. Atoms tagged 0 stayed where the potentials put them, and those tagged 2 moved as one body. The undoped stacks' and crystalline oxides' values were calculated beforehand in our DFT code, with the same PAW files. A threshold shift is the vacuum step of a blank, which is the same stack with a layer of HfO₂, less this stack's. The learned potential is poor for open 4f shells, so it melted Y in place of Ho, and only the DFT relaxation tells the two apart. There Ho is trivalent, with its 4f electrons held in the core, so their levels are left out of the gap.", "check_against_measurements": "This method missed its check: for six elements, differences between mean shifts were 0.32 V off, where 0.25 was allowed and predicting no change gives 0.44. That supports a large change's direction, and not its size. The other quantities are unchecked. No measured shift was compared for Ho.", "limits": "There is no silicon channel, gate metal or fixed charge, and the layer was put at the interface by hand. The potentials have no explicit long-range electrostatics. PET-MAD's energies favour large dipoles more than r²SCAN's do, so it probably exaggerates differences between layers. The slab's free faces can set its gap. The melt's height is fixed by an assumed volume for each oxide, which the added thickness mostly repeats.", "note": "This is one small glass. Its step scatters from glass to glass by 0.6 to 1.2 V, depending on the layer, so only the mean of many is a prediction. A state's shares are as our DFT code divides it among the atoms, and another division would give other shares.", "caution": "Some of these results are doubtful; see the notes after them.", "zero_of_the_shifts": "The blank only adds HfO₂ to HfO₂, which should shift nothing, yet its vacuum step lies 0.26 ± 0.05 V from that of the stack with no layer, for an unknown cause. So the zero of these shifts is unsure by about that much, and those from the blank were mostly more negative than the measured ones.", "threshold_shift_of_all_cells_V": {"mean": -0.288, "standard_error": 0.065, "cells": 128, "mean_from_the_stack_with_no_layer": -0.023}, "r2SCAN": {"vacuum_step_hafnia_less_silica_eV": -1.935, "slab_gap_eV": 3.903, "highest_filled_state_shares": {"Si": 0.02, "O": 0.95, "Hf": 0.0, "Ho": 0.03}, "lowest_empty_state_shares": {"Si": 0.0, "O": 0.4, "Hf": 0.6, "Ho": 0.0}, "threshold_shift_V": 0.516, "largest_force_left_eV_per_angstrom": 0.196, "dopants": {"Ho": {"effective_coordination_number": 4.96, "oxygen_bond_angstrom": 2.237, "share_of_its_oxygens_on_Si": 0.47, "share_of_its_oxygens_on_Hf": 0.6}}, "Si_O_Si_bridges": 39, "oxygens_on_one_Si": 18, "O_O_bonds": 0}, "structure_from_the_learned_potentials": {"cell_angstrom": [10.5, 10.5, 29.0], "elements": "Si O O Si Si Si Si O O Si Si O Si O O O O O O Si O O Si O O O O Si O Si O Si O O O O O O Si O O O Si O Si O Si Si O Si O Si Si O O Si O O O O O O O Si O Si O O O O O O O O O Hf Hf Hf O O O Hf O Hf O Hf O Hf Hf Hf O O O Hf O O Hf Hf O O Hf Hf O O O Hf O O Hf O O Hf O O O O O Hf Hf O O Hf O O Hf O O Hf Hf O O O O O O O O O O O Hf O O O O Ho O O O Ho O Ho Ho Ho Ho O O O O O O O Ho Ho", "tags": "00011000001101010111011001100101111101110100111110001101111001001010101012121222221222212211211211212121112211121121212211221222211121121121112211111111111111111111", "positions_angstrom": [[0.76, 0.581, 5.887], [4.452, 4.374, 8.053], [8.65, 3.185, 6.776], [4.366, 3.621, 12.078], [9.948, 4.572, 10.609], [4.683, 7.5, 6.586], [5.706, 1.906, 5.98], [0.191, 9.733, 6.594], [2.17, 0.05, 5.235], [8.631, 1.666, 6.187], [6.333, 7.116, 10.561], [4.707, 7.103, 10.316], [9.533, 9.768, 7.736], [8.736, 4.169, 15.954], [4.379, 6.017, 5.974], [0.395, 3.614, 11.48], [1.183, 1.844, 6.812], [0.933, 0.718, 11.136], [8.46, 4.57, 11.347], [7.818, 0.812, 12.444], [5.341, 3.475, 5.715], [5.678, 10.031, 9.218], [7.471, 3.796, 12.389], [3.704, 10.429, 7.49], [3.813, 7.754, 7.942], [0.187, 9.902, 18.017], [0.1, 6.14, 10.715], [9.352, 4.511, 7.38], [2.787, 3.875, 6.076], [7.767, 5.204, 15.199], [4.206, 8.718, 5.596], [10.226, 3.589, 16.164], [10.13, 9.921, 9.223], [7.318, 4.579, 13.79], [7.576, 10.365, 13.731], [6.545, 0.729, 11.44], [7.197, 1.58, 5.437], [6.96, 8.634, 10.925], [3.263, 4.272, 9.163], [6.552, 6.445, 11.981], [8.646, 0.603, 7.43], [3.815, 3.963, 10.596], [1.56, 3.396, 7.024], [2.054, 3.38, 8.569], [3.377, 7.186, 9.369], [6.522, 5.342, 16.227], [1.074, 7.363, 11.129], [1.796, 10.01, 18.142], [2.168, 8.032, 10.077], [7.62, 7.162, 7.735], [9.89, 1.242, 5.194], [4.726, 0.668, 8.52], [5.893, 9.889, 10.824], [4.585, 9.499, 11.669], [8.622, 8.436, 7.732], [10.305, 10.16, 10.805], [7.123, 6.703, 9.218], [3.915, 1.381, 9.663], [5.984, 3.443, 11.874], [9.582, 4.357, 8.976], [0.354, 4.46, 6.745], [0.082, 8.644, 11.46], [4.675, 0.869, 5.26], [4.265, 4.461, 6.429], [8.983, 0.055, 11.618], [3.661, 10.243, 5.864], [2.644, 5.772, 9.238], [8.454, 5.859, 7.151], [1.91, 7.245, 12.535], [5.608, 1.663, 7.597], [8.186, 2.346, 12.734], [6.298, 7.531, 6.848], [2.268, 3.532, 18.15], [6.628, 1.57, 23.804], [7.283, 3.684, 18.85], [5.19, 1.569, 22.278], [6.293, 8.419, 18.3], [10.445, 5.064, 22.274], [6.302, 10.318, 21.991], [9.073, 5.063, 23.742], [3.776, 6.824, 21.799], [10.44, 1.568, 22.275], [4.766, 3.561, 17.806], [5.187, 8.57, 22.284], [3.774, 10.322, 21.796], [7.775, 10.317, 23.376], [9.034, 3.308, 21.791], [3.477, 6.834, 19.616], [7.778, 6.816, 23.376], [7.778, 3.313, 23.374], [7.736, 8.996, 16.786], [6.267, 8.109, 14.095], [3.817, 8.574, 23.756], [0.952, 5.094, 18.397], [8.182, 1.253, 18.799], [9.028, 6.818, 21.791], [4.031, 10.33, 19.752], [9.386, 10.295, 19.586], [1.376, 8.569, 23.803], [9.984, 5.008, 20.03], [2.525, 6.818, 23.381], [9.065, 3.05, 19.526], [6.311, 3.317, 21.983], [10.346, 8.521, 20.234], [4.775, 1.762, 20.048], [3.586, 3.507, 19.607], [1.062, 3.316, 21.983], [6.634, 5.064, 23.804], [6.511, 9.633, 15.363], [2.296, 5.194, 20.046], [1.337, 7.844, 15.692], [2.527, 3.316, 23.377], [0.891, 4.749, 16.233], [10.084, 6.676, 18.025], [1.054, 6.818, 21.99], [4.953, 8.446, 20.154], [1.052, 10.319, 21.99], [9.065, 7.03, 19.693], [2.523, 10.32, 23.38], [9.069, 8.568, 23.746], [10.497, 2.495, 15.05], [3.311, 7.767, 16.379], [3.818, 1.569, 23.752], [3.783, 3.315, 21.795], [6.094, 5.144, 18.144], [6.303, 6.819, 21.992], [1.381, 5.066, 23.803], [10.439, 8.569, 22.276], [5.194, 5.066, 22.279], [10.129, 3.354, 17.849], [2.536, 9.982, 16.711], [2.719, 2.544, 15.013], [9.024, 10.319, 21.789], [4.876, 5.098, 20.023], [10.282, 1.553, 20.213], [6.629, 8.568, 23.806], [2.42, 6.408, 17.828], [4.837, 6.861, 18.095], [1.376, 1.572, 23.805], [2.647, 8.79, 18.99], [1.392, 8.72, 13.879], [1.891, 0.169, 13.548], [3.822, 5.067, 23.748], [9.068, 1.563, 23.749], [3.44, 8.705, 14.46], [9.732, 7.951, 16.229], [7.311, 6.588, 18.824], [9.901, 8.748, 14.163], [5.128, 8.752, 16.56], [3.054, 0.49, 11.334], [2.411, 0.751, 19.005], [6.22, 1.78, 17.928], [4.491, 6.935, 13.318], [8.117, 7.963, 13.031], [3.49, 0.602, 15.109], [3.546, 2.25, 12.491], [5.598, 10.325, 18.546], [3.844, 6.208, 15.355], [4.038, 4.813, 13.086], [8.542, 6.598, 14.896], [5.647, 0.911, 15.85], [7.947, 8.871, 19.491], [1.155, 2.364, 13.225], [3.114, 4.262, 16.11]]}, "structure_after_r2SCAN": {"cell_angstrom": [10.5, 10.5, 29.0], "elements": "Si O O Si Si Si Si O O Si Si O Si O O O O O O Si O O Si O O O O Si O Si O Si O O O O O O Si O O O Si O Si O Si Si O Si O Si Si O O Si O O O O O O O Si O Si O O O O O O O O O Hf Hf Hf O O O Hf O Hf O Hf O Hf Hf Hf O O O Hf O O Hf Hf O O Hf Hf O O O Hf O O Hf O O Hf O O O O O Hf Hf O O Hf O O Hf O O Hf Hf O O O O O O O O O O O Hf O O O O Ho O O O Ho O Ho Ho Ho Ho O O O O O O O Ho Ho", "tags": "00011000001101010111011001100101111101110100111110001101111001001010101012121222221222212211211211212121112211121121212211221222211121121121112211111111111111111111", "positions_angstrom": [[0.76, 0.581, 5.887], [4.452, 4.374, 8.053], [8.65, 3.185, 6.776], [4.41, 3.668, 12.132], [9.918, 4.762, 10.556], [4.683, 7.5, 6.586], [5.706, 1.906, 5.98], [0.191, 9.733, 6.594], [2.17, 0.05, 5.235], [8.631, 1.666, 6.187], [6.257, 7.143, 10.579], [4.626, 7.107, 10.374], [9.533, 9.768, 7.736], [8.44, 4.657, 16.116], [4.379, 6.017, 5.974], [0.366, 3.876, 11.491], [1.183, 1.844, 6.812], [0.687, 1.058, 11.012], [8.427, 4.741, 11.249], [7.727, 0.888, 12.286], [5.341, 3.475, 5.715], [5.652, 10.027, 9.188], [7.501, 3.896, 12.264], [3.704, 10.429, 7.49], [3.813, 7.754, 7.942], [-0.066, 10.22, 17.711], [-0.006, 6.364, 10.63], [9.352, 4.511, 7.38], [2.787, 3.875, 6.076], [7.497, 5.431, 15.061], [4.206, 8.718, 5.596], [9.87, 3.889, 16.061], [10.164, 9.896, 9.202], [7.461, 4.523, 13.736], [7.492, 10.582, 13.656], [6.39, 0.801, 11.393], [7.197, 1.58, 5.437], [6.707, 8.704, 10.985], [3.272, 4.244, 9.184], [6.533, 6.488, 11.999], [8.646, 0.603, 7.43], [3.709, 3.88, 10.665], [1.56, 3.396, 7.024], [2.054, 3.38, 8.569], [3.345, 7.182, 9.35], [6.085, 5.516, 15.851], [1.066, 7.495, 11.072], [1.547, 10.41, 17.773], [2.129, 8.057, 9.965], [7.62, 7.162, 7.735], [9.89, 1.242, 5.194], [4.726, 0.668, 8.52], [5.672, 9.973, 10.807], [4.258, 9.718, 11.511], [8.622, 8.436, 7.732], [10.249, 10.314, 10.743], [7.086, 6.785, 9.24], [3.918, 1.449, 9.615], [6.008, 3.574, 11.786], [9.582, 4.357, 8.976], [0.354, 4.46, 6.745], [0.298, 8.917, 11.48], [4.675, 0.869, 5.26], [4.265, 4.461, 6.429], [8.822, -0.015, 11.484], [3.661, 10.243, 5.864], [2.652, 5.745, 9.27], [8.454, 5.859, 7.151], [1.865, 7.316, 12.488], [5.608, 1.663, 7.597], [8.276, 2.408, 12.432], [6.298, 7.531, 6.848], [2.021, 3.81, 17.823], [6.326, 1.828, 23.52], [6.972, 3.939, 18.622], [4.888, 1.827, 21.994], [6.03, 8.68, 18.047], [10.143, 5.322, 21.99], [6.0, 10.576, 21.707], [8.771, 5.321, 23.458], [3.474, 7.082, 21.515], [10.138, 1.826, 21.991], [4.49, 3.801, 17.512], [4.885, 8.828, 22.0], [3.472, 10.58, 21.512], [7.473, 10.575, 23.092], [8.732, 3.566, 21.507], [3.239, 7.042, 19.33], [7.476, 7.074, 23.092], [7.476, 3.571, 23.09], [7.469, 9.292, 16.531], [5.927, 8.433, 13.874], [3.515, 8.832, 23.472], [0.694, 5.363, 18.175], [7.898, 1.526, 18.531], [8.726, 7.076, 21.508], [3.749, 10.589, 19.457], [9.122, 10.562, 19.278], [1.074, 8.827, 23.519], [9.699, 5.282, 19.783], [2.223, 7.076, 23.097], [8.744, 3.306, 19.296], [6.009, 3.575, 21.699], [10.076, 8.789, 19.946], [4.501, 2.019, 19.769], [3.31, 3.733, 19.293], [0.76, 3.574, 21.699], [6.332, 5.322, 23.52], [6.201, 9.939, 15.152], [2.026, 5.407, 19.796], [1.075, 8.277, 15.582], [2.225, 3.574, 23.093], [0.587, 4.992, 15.996], [9.862, 6.965, 17.78], [0.752, 7.076, 21.706], [4.632, 8.693, 19.872], [0.75, 10.577, 21.706], [8.793, 7.286, 19.405], [2.221, 10.578, 23.096], [8.767, 8.826, 23.462], [9.88, 2.749, 14.97], [3.021, 8.132, 16.208], [3.516, 1.827, 23.468], [3.481, 3.573, 21.511], [5.818, 5.384, 17.825], [6.001, 7.077, 21.708], [1.079, 5.324, 23.519], [10.137, 8.827, 21.992], [4.892, 5.324, 21.995], [9.926, 3.581, 17.708], [2.29, 10.54, 16.362], [2.167, 2.878, 14.63], [8.722, 10.577, 21.505], [4.597, 5.353, 19.722], [9.982, 1.803, 19.948], [6.327, 8.826, 23.522], [2.15, 6.673, 17.61], [4.592, 7.098, 17.819], [1.074, 1.83, 23.521], [2.466, 9.116, 18.46], [1.194, 8.965, 13.679], [1.56, 0.436, 13.359], [3.52, 5.325, 23.464], [8.766, 1.821, 23.465], [3.2, 9.012, 14.265], [9.463, 8.254, 16.022], [7.079, 6.834, 18.445], [9.694, 8.869, 13.942], [4.863, 9.05, 16.369], [2.863, 0.851, 11.271], [2.112, 1.056, 18.8], [5.94, 2.038, 17.669], [4.219, 7.114, 13.219], [7.837, 8.168, 12.971], [3.247, 1.056, 14.697], [3.849, 2.2, 12.629], [5.37, 10.6, 18.333], [3.439, 6.528, 15.163], [4.068, 4.881, 13.12], [8.171, 6.871, 14.762], [5.354, 1.23, 15.622], [7.686, 9.116, 19.226], [0.505, 2.477, 13.173], [2.784, 4.532, 15.774]]}, "notes_on_the_results": {"known_limit": "Where our DFT code holds a lanthanide's 4f shell in the core, it uses pslibrary's PAW files with an added f projector. That projector was set by agreement with VASP, so a repeat in VASP isn't wholly independent. "}, "run_times": ["melt and quench of 2 cells with the learned potential PET-MAD, 64 runs (164 atoms): 2,412 to 5,199 s each on 4 vCPUs (AMD EPYC, Intel Xeon).", "r²SCAN relaxation in our DFT code, 128 runs (164 atoms): 117 to 1,041 s each on 16 vCPUs (AMD EPYC, Intel Xeon).", "HSE06 single point in our DFT code, 4 runs (164 atoms): 493 to 879 s each on 16 vCPUs (AMD EPYC, Intel Xeon)."]}